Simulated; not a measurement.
{"formula": "KIn(TeO3)2", "space_group": "Pnma", "property": "the band gap in LAK, TASK, mTASK or HLE17, semilocal stand-ins for a hybrid", "method": {"name": "a meta-GGA made for gaps, starting from the crystal as relaxed in r²SCAN", "program": "VASP 6.6.1", "settings": {"functional": "LAK"}, "run_in": "LAK", "in_general": "Each meta-GGA is self-consistent on the ground state's structure and magnetic order, without spin–orbit coupling. Against measured gaps, our mean signed errors for s–p semiconductors and for insulators over 4.5 eV were: TASK +0.1 and −0.5 eV, mTASK +0.4 and +0.5, LAK −0.2 and −2.4, HLE17 −0.3 and −1.7, and r²SCAN −0.6 and −2.5. All were low for oxides with empty d shells, and TASK averaged −0.7 in oxides and fluorides. VASP gives the levels, and our own scripts find the band edges. Any check in GPAW calls Libxc through a wrapper of our own for LAK and HLE17, and makes some of its PAW files afresh."}, "structure": {"cell": {"a": 13.387, "b": 5.852, "c": 8.313}, "sites": [["K", "4c", 0.129, 0.25, 0.0024], ["In", "4c", 0.4064, 0.25, 0.7891], ["Te", "4c", 0.1978, 0.25, 0.5122], ["Te", "4c", 0.4255, 0.25, 0.2137], ["O", "4c", 0.3363, 0.25, 0.5531], ["O", "4c", 0.4878, 0.25, 0.012], ["O", "8d", 0.0051, 0.5078, 0.8064], ["O", "8d", 0.2023, 0.005, 0.3676]], "relaxed_in": "r²SCAN", "starting_structure": "a measured one from the Crystallography Open Database"}, "values": {"band_gap_in_LAK_in_eV": 3.44, "excess_of_the_least_direct_gap_over_the_band_gap_in_LAK_in_eV": 0}, "notes_on_the_results": {"notes": ["Band gap in LAK, by VASP, on the structure that r²SCAN gave: 3.44 eV, direct, at Γ.", "Band gap in r²SCAN itself, by our DFT code in the ground state: 3.35 eV, direct, at Γ."]}, "run_times": {"this_calculation": ["VASP, LAK ground state and band-edge search (40 atoms, 18 k-points): 72 min on 16 vCPUs (AMD EPYC)."]}}